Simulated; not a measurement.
{"formula": "RbCoFeF6", "space_group": "P-1", "property": "refractive index and optical absorption", "method": {"name": "r²SCAN+U by independent particles, moved to HSE06's gap, without excitons, local fields, phonons or spin–orbit coupling", "program": "dft", "known_error": "We have no test on magnets, and in our tests on 54 other crystals with direct gaps over 1.2 eV, it missed the refractive index measured below the gap by 3% on average."}, "notes": ["In a magnet one shift for all transitions is crude, and those within an ion's own shell, which colour many such crystals, are missing.", "The onsets share the error of HSE06's gap. In our tests on 44 magnetic insulators of 3d metals, HSE06 missed the measured gap, mostly an edge of absorption, by 0.7 eV on average, and was usually too wide.", "Coordinates of k are in the reciprocal axes of the conventional cell.", "The remaining notes are on the crystal's structure and ground state.", "The crystal's structure is within 0.1 Å of space group C2/m.", "In our tests on five chlorides and bromides, the gap in r²SCAN with a U was up to 1.5 eV too narrow. We have tested no fluoride, whose gap may be several eV too narrow.", "r²SCAN+U can choose the wrong magnetic order, or give one to a crystal that really has none.", "With a U, an order of the d orbitals can distort a crystal far more than it really does."], "caution": "Some of these results are doubtful; see the notes after them.", "structure": {"cell": {"a": 7.242, "b": 7.356, "c": 7.365, "alpha": 90.67, "beta": 119.38, "gamma": 119.47}, "sites": [["Rb", "2i", 0.2406, 0.6385, 0.345], ["Co", "1a", 0, 0, 0], ["Co", "1d", 0.5, 0, 0], ["Fe", "1b", 0, 0, 0.5], ["Fe", "1e", 0.5, 0.5, 0], ["F", "2i", 0.1408, 0.0727, 0.3279], ["F", "2i", 0.2409, 0.9265, 0.6689], ["F", "2i", 0.2422, 0.9146, 0.0697], ["F", "2i", 0.25, 0.3109, 0.6894], ["F", "2i", 0.2599, 0.3316, 0.0744], ["F", "2i", 0.3587, 0.6714, 0.9266]], "relaxed_in": "r²SCAN+U (U = 2.3 eV on Co and 2.5 eV on Fe)", "starting_structure": "a calculated one from the Alexandria database"}, "values": {"refractive_index_at_long_wavelengths": 1.51, "electronic_permittivity": 2.27, "refractive_index_at_589_nm": 1.53, "refractive_index_at_589_nm_by_polarisation": {"at 59° from b": 1.52, "at 11° from a": 1.54, "at 41° from b": 1.54}, "birefringence_at_long_wavelengths": 0.021, "birefringence_at_589_nm": 0.03, "abbe_number": null, "onset_of_direct_absorption_at_1_per_μm_eV": 2.73, "onset_above_band_gap_eV": 0.08, "onset_of_direct_absorption_at_10_per_μm_eV": 4.12, "direct_absorption_at_589_nm_per_μm": 0, "efficiency_of_an_ideal_solar_cell_0.5_μm_thick_by_direct_absorption_percent": 4.9}, "ground_state": {"method": "r²SCAN+U", "program": "dft", "energy_above_hull_meV_per_atom": 12, "magnetic_order": "ferrimagnetic"}, "notes_on_the_results": {"notes": ["Every transition is moved up by 0.89 eV, which makes the least direct gap 2.67 eV, as in HSE06. The band gap in HSE06 is 2.65 eV, and without a phonon or the flip of a spin nothing is absorbed between the two.", "The transition across r²SCAN+U's least direct gap, at the zone-boundary point k = (0, 0, 0.5), is weak: its Kane energy 2|p|²/m is 0.01 eV, as a mean over polarisations. No transition at that point up to 3.0 eV higher has a mean Kane energy of 1 eV.", "Some polarisation reaches 1 per μm at 2.69 eV, but from 3.10 to 3.64 eV none does, and only at 3.68 eV do they all. The first polarisation lies at 41° from c and the last nearly perpendicular to the bc plane, 65° apart. In between, the strongest absorption falls back to 0.00 per μm, at 3.26 eV.", "Up to 10 eV, the mean ε₂, smoothed by 0.1 eV, has 6 peaks, of which the lowest in energy and the most prominent are 0.18 at 2.9 eV, 0.55 at 4.1 eV, 0.58 at 5.3 eV and 1.3 at 6.3 eV.", "The mean index rises by 0.0321 from 656 to 486 nm, for an Abbe number of 16.6, which doesn't count, since the crystal absorbs at or near those wavelengths.", "Sunlight (AM1.5G) offers 4.5 mA/cm² above the band gap of 2.65 eV, of which a film 500 nm thick on a mirror, with no reflection at its front, absorbs 2.3. With only the radiative loss of a perfect absorber with that gap, a film's efficiency would be 4.9%.", "A weaker band lies below the main absorption, and the onset at 1 per μm may be either's.", "The remaining notes are on the crystal's structure and ground state.", "The crystal's relaxation began in space group Imma with 18 atoms in the primitive cell, and didn't keep that symmetry.", "Its opposed Co and Fe moments are equal, as in an antiferromagnet, and it counts as ferrimagnetic only because no symmetry relates their sites."]}, "run_times": {"this_property": ["HSE06 single point with band energies (18 atoms, 3×3×3 k-mesh, bands at 7 k-points, spin-polarised): 2.8 min on 16 vCPUs (Intel Xeon).", "r²SCAN+U single point with independent-particle optics (18 atoms, 144 k-points, 72-point k-mesh for the optics, 163 bands, k·p interpolation between the k-points, spin-polarised): 69 s on 16 vCPUs (AMD EPYC).", "r²SCAN+U single point with independent-particle optics (18 atoms, 144 k-points, 1 k-point for the optics, 47 empty bands, spin-polarised): 2.6 min on 16 vCPUs (Intel Xeon).", "Together these used 1.7 vCPU-hours."]}}